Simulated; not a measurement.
{"material": "amorphous SiO₂/largely crystalline HfO₂ with an oxide layer of 50% Tb and 50% W", "family": "dipole layers between amorphous silica and largely crystalline hafnia", "design": {"dopant": "W", "codopant": "Tb", "share": 50}, "added_cations_1e14_per_cm2": {"Tb": 3.63, "W": 3.63}, "method": "Learned potentials made this structure. NEP89 quenched the two films, and PET-MAD relaxed them, and then, with every mass set to 25 u, melted the middle of the stack at 5000 K, held it at 3200 K for 4.5 ps, cooled it to 1400 K in 9 ps and then to 100 K, and relaxed it. r²SCAN in our DFT code at 500 eV (PAW, Γ point, dipole correction) then relaxed it for up to 12 steps, towards 0.12 eV/Å. Atoms tagged 0 stayed where the potentials put them, and those tagged 2 moved as one body. The undoped stacks' and crystalline oxides' values were calculated beforehand in our DFT code, with the same PAW files. A threshold shift is the vacuum step of a blank, which is the same stack with a layer of HfO₂, less this stack's. The learned potential is poor for open 4f shells, so it melted Y in place of Tb, and only the DFT relaxation tells the two apart. There Tb is trivalent, with its 4f electrons held in the core, so their levels are left out of the gap.", "check_against_measurements": "This method missed its check: for six elements, differences between mean shifts were 0.32 V off, where 0.25 was allowed and predicting no change gives 0.44. That supports a large change's direction, and not its size. The other quantities are unchecked. No measured shift was compared for Tb. No measured shift was compared for W.", "limits": "There is no silicon channel, gate metal or fixed charge, and the layer was put at the interface by hand. The potentials have no explicit long-range electrostatics. PET-MAD's energies favour large dipoles more than r²SCAN's do, so it probably exaggerates differences between layers. The slab's free faces can set its gap. The melt's height is fixed by an assumed volume for each oxide, which the added thickness mostly repeats.", "note": "This is one small glass. Its step scatters from glass to glass by 0.6 to 1.2 V, depending on the layer, so only the mean of many is a prediction. A state's shares are as our DFT code divides it among the atoms, and another division would give other shares.", "caution": "Some of these results are doubtful; see the notes after them.", "zero_of_the_shifts": "The blank only adds HfO₂ to HfO₂, which should shift nothing, yet its vacuum step lies 0.26 ± 0.05 V from that of the stack with no layer, for an unknown cause. So the zero of these shifts is unsure by about that much, and those from the blank were mostly more negative than the measured ones. This layer's mean shift is negative from the blank and positive from the stack with no layer, so the calculation doesn't show which way it moves a threshold.", "threshold_shift_of_all_cells_V": {"mean": -0.208, "standard_error": 0.063, "cells": 125, "mean_from_the_stack_with_no_layer": 0.048}, "r2SCAN": {"vacuum_step_hafnia_less_silica_eV": -1.309, "slab_gap_eV": 3.492, "highest_filled_state_shares": {"O": 0.95, "Si": 0.04, "Hf": 0.0, "W": 0.01, "Tb": 0.01}, "lowest_empty_state_shares": {"O": 0.37, "Si": 0.01, "Hf": 0.04, "W": 0.56, "Tb": 0.01}, "threshold_shift_V": 0.014, "largest_force_left_eV_per_angstrom": 0.095, "dopants": {"Tb": {"effective_coordination_number": 5.48, "oxygen_bond_angstrom": 2.266, "share_of_its_oxygens_on_Si": 0.52, "share_of_its_oxygens_on_Hf": 0.33}, "W": {"effective_coordination_number": 4.78, "oxygen_bond_angstrom": 1.843, "share_of_its_oxygens_on_Si": 0.25, "share_of_its_oxygens_on_Hf": 0.5}}, "Si_O_Si_bridges": 39, "oxygens_on_one_Si": 17, "O_O_bonds": 0}, "structure_from_the_learned_potentials": {"cell_angstrom": [10.5, 10.5, 30.0], "elements": "O O Si O O O O Si O O O Si O O O Si O Si Si O O O O O O O Si O Si Si O O O Si O O Si O Si O Si O O O O Si O O Si O Si O O O O Si O O Si O O Si Si O O Si Si O Si Si O O O O Hf O O O O O O O O O Hf Hf O Hf Hf O O Hf O Hf O O O Hf O Hf Hf O O O O O O Hf Hf O O O Hf Hf O O Hf O Hf O O Hf O O O Hf O O O O Hf Hf O Hf O O O Hf O O O O Hf Hf W O Tb O O O W O O O W O O Tb O Tb O O O Tb O O W O O O", "tags": "10001001100001100100101100100110101011111001100111110011100001001111001122121112221222121112211211212121222122111212121122221221111222112111212111111111111111111111111111", "positions_angstrom": [[6.329, 8.976, 9.949], [10.329, 9.98, 5.504], [3.38, 1.358, 6.207], [6.757, 5.049, 8.401], [0.668, 0.015, 14.372], [6.169, 8.656, 5.704], [4.841, 9.188, 7.886], [2.247, 8.862, 10.711], [6.719, 3.063, 10.442], [3.032, 5.545, 5.279], [8.821, 7.913, 5.58], [7.364, 7.682, 6.247], [7.902, 3.769, 6.432], [8.277, 7.195, 10.433], [2.901, 1.987, 10.31], [0.332, 0.782, 6.322], [10.494, 8.426, 7.612], [4.039, 2.158, 9.206], [10.331, 9.633, 8.701], [9.469, 2.91, 8.428], [9.07, 4.681, 10.518], [4.723, 3.605, 9.028], [5.601, 5.533, 10.659], [5.326, 0.964, 9.609], [10.488, 4.592, 6.724], [1.016, 7.548, 5.313], [10.13, 3.713, 9.75], [3.54, 8.05, 5.941], [9.413, 3.357, 6.867], [6.781, 5.837, 13.929], [7.521, 0.672, 11.299], [0.295, 0.471, 7.926], [0.411, 2.755, 10.809], [10.304, 8.426, 5.982], [2.618, 7.356, 10.887], [1.853, 0.997, 5.886], [0.458, 9.521, 13.106], [9.496, 4.815, 16.864], [1.964, 2.814, 11.418], [7.238, 9.958, 13.631], [8.301, 0.262, 12.695], [9.912, 2.078, 6.0], [6.963, 6.157, 5.944], [8.909, 1.583, 13.326], [0.808, 4.691, 9.178], [3.625, 4.202, 6.045], [1.872, 6.428, 7.444], [1.848, 9.595, 12.195], [7.737, 8.318, 9.386], [0.974, 9.327, 9.818], [6.011, 4.376, 9.695], [9.575, 9.753, 12.311], [3.558, 1.579, 7.814], [3.666, 2.724, 5.355], [5.15, 1.555, 12.162], [5.011, 9.724, 9.402], [3.644, 9.657, 10.249], [4.324, 0.111, 5.74], [2.386, 6.914, 5.96], [5.187, 4.408, 6.412], [7.48, 7.823, 7.847], [8.799, 6.002, 11.443], [4.714, 9.126, 6.285], [2.556, 3.998, 7.268], [5.289, 5.47, 13.596], [2.11, 1.577, 17.2], [6.267, 1.628, 11.032], [2.389, 6.264, 13.565], [6.7, 4.818, 6.789], [1.29, 4.928, 7.68], [1.206, 2.744, 16.41], [8.833, 9.535, 9.293], [6.366, 5.808, 24.657], [1.116, 8.562, 22.896], [8.282, 7.675, 20.849], [1.108, 5.835, 22.705], [7.616, 0.4, 18.411], [5.067, 5.893, 18.181], [10.027, 6.905, 20.501], [4.62, 8.564, 22.885], [4.618, 0.589, 22.7], [6.366, 0.558, 24.652], [2.834, 2.259, 21.152], [2.864, 5.81, 24.651], [9.869, 9.682, 23.194], [8.114, 1.845, 24.289], [4.467, 3.764, 19.378], [8.115, 7.094, 24.287], [4.498, 4.059, 17.418], [3.863, 7.521, 19.772], [0.628, 6.431, 15.636], [4.616, 1.847, 24.283], [4.615, 3.313, 22.894], [4.829, 2.416, 20.784], [6.257, 4.234, 21.104], [9.866, 8.247, 24.721], [1.602, 1.392, 18.722], [8.123, 0.342, 20.383], [6.364, 8.25, 24.708], [4.832, 5.759, 20.32], [4.616, 7.099, 24.278], [9.327, 8.192, 16.322], [6.364, 2.999, 24.718], [6.498, 9.541, 21.026], [1.112, 3.31, 22.894], [9.863, 5.805, 24.657], [8.122, 8.559, 22.896], [0.786, 9.089, 16.119], [9.861, 4.429, 23.187], [9.862, 2.997, 24.714], [1.204, 5.064, 18.674], [9.918, 4.328, 21.082], [4.58, 9.422, 20.165], [2.862, 4.43, 23.187], [6.162, 3.104, 16.805], [2.869, 8.249, 24.708], [0.939, 5.536, 20.543], [9.869, 0.557, 24.666], [1.095, 4.801, 16.776], [2.083, 8.032, 17.149], [2.863, 2.998, 24.714], [2.869, 9.682, 23.183], [8.121, 0.583, 22.709], [4.617, 5.834, 22.701], [6.543, 6.8, 20.568], [1.114, 1.846, 24.286], [2.87, 0.558, 24.65], [6.895, 7.44, 14.317], [2.754, 9.962, 20.97], [4.779, 9.268, 18.158], [1.469, 1.06, 20.634], [6.366, 4.431, 23.188], [8.112, 3.306, 22.894], [1.113, 7.096, 24.285], [2.9, 5.104, 21.073], [8.763, 2.436, 15.933], [8.113, 5.834, 22.705], [8.206, 3.393, 20.442], [7.944, 3.722, 18.541], [4.786, 0.867, 19.535], [1.111, 0.587, 22.705], [9.491, 9.527, 21.078], [6.372, 9.682, 23.183], [3.948, 7.532, 17.545], [0.698, 6.16, 13.82], [0.482, 8.179, 14.029], [3.906, 5.874, 11.921], [4.7, 8.936, 13.177], [10.208, 6.411, 12.206], [3.656, 2.156, 17.157], [5.832, 8.995, 14.556], [1.951, 1.956, 12.822], [9.555, 1.773, 20.424], [7.815, 5.641, 12.667], [8.458, 9.346, 17.395], [0.367, 4.4, 14.104], [3.072, 5.124, 16.55], [0.126, 2.184, 14.344], [7.008, 9.618, 16.301], [5.551, 0.716, 17.294], [4.848, 8.009, 15.799], [10.04, 10.282, 17.357], [2.587, 4.246, 11.592], [3.671, 0.493, 13.244], [6.876, 1.882, 20.77], [8.215, 8.389, 18.903], [8.013, 3.84, 16.616], [7.38, 4.946, 15.226], [4.954, 0.151, 15.088], [2.08, 0.171, 16.433]]}, "structure_after_r2SCAN": {"cell_angstrom": [10.5, 10.5, 30.0], "elements": "O O Si O O O O Si O O O Si O O O Si O Si Si O O O O O O O Si O Si Si O O O Si O O Si O Si O Si O O O O Si O O Si O Si O O O O Si O O Si O O Si Si O O Si Si O Si Si O O O O Hf O O O O O O O O O Hf Hf O Hf Hf O O Hf O Hf O O O Hf O Hf Hf O O O O O O Hf Hf O O O Hf Hf O O Hf O Hf O O Hf O O O Hf O O O O Hf Hf O Hf O O O Hf O O O O Hf Hf W O Tb O O O W O O O W O O Tb O Tb O O O Tb O O W O O O", "tags": "10001001100001100100101100100110101011111001100111110011100001001111001122121112221222121112211211212121222122111212121122221221111222112111212111111111111111111111111111", "positions_angstrom": [[6.323, 9.022, 9.934], [10.329, 9.98, 5.504], [3.38, 1.358, 6.207], [6.757, 5.049, 8.401], [0.547, 0.204, 14.205], [6.169, 8.656, 5.704], [4.841, 9.188, 7.886], [2.27, 8.97, 10.677], [6.754, 3.14, 10.399], [3.032, 5.545, 5.279], [8.821, 7.913, 5.58], [7.364, 7.682, 6.247], [7.902, 3.769, 6.432], [8.268, 7.251, 10.384], [2.865, 2.033, 10.292], [0.332, 0.782, 6.322], [10.494, 8.426, 7.612], [4.019, 2.178, 9.199], [10.331, 9.633, 8.701], [9.469, 2.91, 8.428], [9.053, 4.734, 10.464], [4.723, 3.605, 9.028], [5.598, 5.599, 10.608], [5.326, 1.016, 9.566], [10.488, 4.592, 6.724], [1.016, 7.548, 5.313], [10.103, 3.743, 9.728], [3.54, 8.05, 5.941], [9.413, 3.357, 6.867], [6.747, 6.017, 13.795], [7.506, 0.743, 11.124], [0.295, 0.471, 7.926], [0.371, 2.797, 10.8], [10.304, 8.426, 5.982], [2.634, 7.468, 10.844], [1.853, 0.997, 5.886], [0.43, 9.714, 12.939], [9.507, 5.022, 16.642], [1.93, 2.906, 11.362], [7.306, 10.115, 13.465], [8.324, 0.433, 12.505], [9.912, 2.078, 6.0], [6.963, 6.157, 5.944], [8.863, 1.787, 13.115], [0.802, 4.699, 9.171], [3.625, 4.202, 6.045], [1.872, 6.428, 7.444], [1.874, 9.758, 12.124], [7.724, 8.369, 9.358], [0.962, 9.353, 9.813], [5.996, 4.414, 9.68], [9.597, 9.956, 12.082], [3.558, 1.579, 7.814], [3.666, 2.724, 5.355], [5.147, 1.7, 12.078], [5.02, 9.779, 9.375], [3.638, 9.763, 10.183], [4.324, 0.111, 5.74], [2.386, 6.914, 5.96], [5.187, 4.408, 6.412], [7.48, 7.823, 7.847], [8.792, 6.063, 11.37], [4.714, 9.126, 6.285], [2.556, 3.998, 7.268], [5.251, 5.614, 13.541], [2.15, 1.785, 16.924], [6.259, 1.716, 10.954], [2.403, 6.497, 13.487], [6.7, 4.818, 6.789], [1.29, 4.928, 7.68], [1.176, 2.942, 16.245], [8.818, 9.579, 9.249], [6.356, 6.271, 24.39], [1.106, 9.025, 22.63], [8.219, 8.092, 20.621], [1.097, 6.297, 22.438], [7.674, 0.753, 18.132], [5.002, 6.206, 17.93], [9.988, 7.345, 20.267], [4.61, 9.027, 22.618], [4.608, 1.052, 22.433], [6.356, 1.021, 24.386], [2.789, 2.62, 20.846], [2.853, 6.272, 24.384], [9.858, 10.145, 22.927], [8.104, 2.308, 24.022], [4.445, 4.085, 19.132], [8.104, 7.557, 24.02], [4.492, 4.34, 17.171], [3.811, 7.878, 19.538], [0.652, 6.72, 15.527], [4.606, 2.31, 24.016], [4.604, 3.775, 22.627], [4.798, 2.754, 20.542], [6.253, 4.67, 20.844], [9.855, 8.71, 24.454], [1.653, 1.506, 18.434], [8.131, 0.781, 20.109], [6.353, 8.712, 24.442], [4.791, 6.114, 20.053], [4.605, 7.562, 24.011], [9.335, 8.447, 16.142], [6.353, 3.462, 24.451], [6.531, 9.955, 20.771], [1.101, 3.773, 22.627], [9.853, 6.268, 24.39], [8.111, 9.022, 22.629], [0.776, 9.331, 15.907], [9.851, 4.892, 22.92], [9.852, 3.46, 24.447], [1.184, 5.383, 18.452], [9.902, 4.783, 20.824], [4.597, 9.756, 19.946], [2.852, 4.893, 22.92], [6.146, 3.344, 16.595], [2.859, 8.711, 24.441], [0.914, 5.992, 20.278], [9.859, 1.019, 24.399], [1.087, 5.002, 16.571], [2.087, 8.365, 16.991], [2.853, 3.461, 24.447], [2.858, 10.144, 22.916], [8.111, 1.046, 22.442], [4.607, 6.297, 22.434], [6.452, 7.262, 20.338], [1.104, 2.308, 24.019], [2.86, 1.02, 24.384], [6.896, 7.623, 14.111], [2.768, 10.331, 20.741], [4.82, 9.592, 17.953], [1.447, 1.394, 20.357], [6.356, 4.893, 22.921], [8.102, 3.768, 22.627], [1.102, 7.559, 24.018], [2.885, 5.488, 20.823], [8.712, 2.639, 15.776], [8.103, 6.296, 22.438], [8.187, 3.823, 20.237], [7.868, 4.122, 18.341], [4.797, 1.195, 19.321], [1.101, 1.05, 22.438], [9.492, 9.974, 20.817], [6.362, 10.144, 22.916], [3.954, 7.89, 17.355], [0.709, 6.381, 13.727], [0.403, 8.365, 13.838], [3.878, 5.954, 11.84], [4.736, 9.16, 12.995], [10.199, 6.49, 12.11], [3.666, 2.426, 16.92], [5.873, 9.204, 14.362], [1.924, 2.129, 12.797], [9.541, 2.218, 20.149], [7.784, 5.714, 12.568], [8.481, 9.655, 17.162], [0.403, 4.628, 14.089], [3.033, 5.282, 16.263], [0.055, 2.393, 14.225], [7.026, 9.853, 16.086], [5.593, 1.035, 17.053], [4.856, 8.26, 15.597], [10.071, 10.592, 17.059], [2.534, 4.35, 11.482], [3.635, 0.687, 13.207], [6.867, 2.295, 20.515], [8.18, 8.716, 18.662], [8.003, 4.079, 16.445], [7.354, 5.202, 15.112], [5.022, 0.378, 14.904], [2.167, 0.43, 16.055]]}, "notes_on_the_results": {"known_limit": "Where our DFT code holds a lanthanide's 4f shell in the core, it uses pslibrary's PAW files with an added f projector. That projector was set by agreement with VASP, so a repeat in VASP isn't wholly independent. "}, "run_times": ["melt and quench of 2 cells with the learned potential PET-MAD, 64 runs (170 atoms): 2,822 to 5,839 s each on 4 vCPUs (AMD EPYC, Intel Xeon).", "r²SCAN relaxation in our DFT code, 128 runs (170 atoms): 163 to 1,241 s each on 16 vCPUs (AMD EPYC, Intel Xeon).", "HSE06 single point in our DFT code, 3 runs (170 atoms): 606 to 1,069 s each on 16 vCPUs (AMD EPYC, Intel Xeon)."]}